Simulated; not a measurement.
{"formula": "Ca4Ag2ZnIn", "space_group": "R-3m", "property": "electric field gradients and quadrupole couplings", "method": {"name": "r²SCAN", "program": "dft", "known_error": "In our tests on 74 crystals, 83 quadrupole couplings of various elements lay typically 10% from the measured ones, and within 25% four times in five, though small ones can be far off."}, "notes": ["The gradients are for atoms at rest. Vzz is the tensor's principal value of largest size. A coupling is the size of eQVzz/h, for the isotope's tabulated quadrupole moment Q (Stone, IAEA, INDC(NDS)-0833, 2021). A site's number counts its element's sites in the structure's order.", "Spin–orbit coupling is left out, which can move the gradients at and beside In. In our tests it moved some heavy elements' by next to nothing, and Bi's in Bi₂Se₃ by over half."], "caution": "Some of these results are doubtful; see the notes after them.", "values": {"sites": {"Ca1": {"Vzz_1e21_V_per_m2": 0.74, "asymmetry": 0.0, "isotope": "43Ca", "quadrupole_coupling_size_MHz": 0.728, "highest_NQR_line_MHz": 0.156}, "Ca2": {"Vzz_1e21_V_per_m2": -0.95, "asymmetry": 0.0, "isotope": "43Ca", "quadrupole_coupling_size_MHz": 0.938, "highest_NQR_line_MHz": 0.201}, "Ag": {"Vzz_1e21_V_per_m2": -0.35, "asymmetry": 0.0}, "Zn": {"Vzz_1e21_V_per_m2": -0.17, "asymmetry": 0.0, "isotope": "67Zn", "quadrupole_coupling_size_MHz": 0.506, "highest_NQR_line_MHz": 0.152}, "In": {"Vzz_1e21_V_per_m2": 0.45, "asymmetry": 0.0, "Vzz_axis": "along c (towards a neighbouring Ca)", "isotope": "115In", "quadrupole_coupling_size_MHz": 8.36, "highest_NQR_line_MHz": 1.39}}}, "structure": {"cell": {"a": 5.258, "c": 25.793}, "sites": [["Ca", "6c", 0, 0, 0.1225], ["Ca", "6c", 0, 0, 0.373], ["Ag", "6c", 0, 0, 0.2482], ["Zn", "3a", 0, 0, 0], ["In", "3b", 0, 0, 0.5]], "relaxed_in": "r²SCAN", "starting_structure": "a calculated one from the Alexandria database"}, "ground_state": {"method": "r²SCAN", "program": "dft", "energy_above_hull_meV_per_atom": 43, "magnetic_order": "none"}, "notes_on_the_results": {"notes": ["By Löwdin's projections, In's p orbital along the axis of Vzz holds 0.99 electrons, and the two across it 0.98 each on average. These counts move charge from anions to cations, so they compare only between sites with like neighbours, and to about 0.03 electron. In our tests an imbalance of under 0.2 electron followed the gradient poorly.", "At Ca1, Ca2, Ag and Zn, a coarser mesh of k-points may change the gradient by up to a quarter, or by 0.04 × 10²¹ V/m² where it is small."]}, "run_times": {"this_property": ["r²SCAN single point with electric field gradients (8 atoms, 2,048 k-points): 14 s on 16 vCPUs (AMD EPYC).", "r²SCAN single point with electric field gradients (8 atoms, 864 k-points): 25 s on 4 vCPUs (AMD EPYC).", "r²SCAN single point (8 atoms, 500 k-points): 24 s on 4 vCPUs (AMD EPYC).", "Together these used 7.0 vCPU-minutes."]}}